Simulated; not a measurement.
{"formula": "ErMo6S8", "space_group": "R-3", "property": "plasma frequency and Fermi velocity", "method": {"name": "r²SCAN", "program": "Our DFT code and BoltzTraP2 26.3.1", "known_error": "In our tests on 28 metals, its plasma frequencies missed the measured ones by 13% in the median and were mostly too high, most of all in the magnets Fe and FeSn, at 1.7 and 2.6 times the measured."}, "notes": ["BoltzTraP2 interpolated the bands from 342 irreducible k-points. The sums over the Fermi surface are at 300 K, without spin–orbit coupling. The plasma frequency is Drude's, unscreened. All electrons are taken to have one mean free path λ, which isn't calculated. Correlations that make electrons heavier are left out.", "The remaining notes are on the crystal's structure and ground state.", "Er is calculated as trivalent, with its 4f electrons held in the core, so their moment and levels are left out. Its PAW file is pslibrary's, regenerated with an added f projector that was set by agreement with VASP."], "values": {"plasma_frequency_eV": 1.5, "rms_fermi_velocity_1e5_m_per_s": 2.08, "resistivity_times_mean_free_path_1e-16_ohm_m2": 46.9, "lowest_plasma_frequency_eV": 1.03, "highest_plasma_frequency_eV": 2.14, "resistivity_times_mean_free_path_along_best_axis_1e-16_ohm_m2": 22.7, "resistivity_times_mean_free_path_along_worst_axis_1e-16_ohm_m2": 100}, "structure": {"cell": {"a": 9.119, "c": 11.277}, "sites": [["Er", "3a", 0, 0, 0], ["Mo", "18f", 0.0183, 0.1759, 0.402], ["S", "6c", 0, 0, 0.237], ["S", "18f", 0.003, 0.6216, 0.7487]], "relaxed_in": "r²SCAN", "starting_structure": "a calculated one from the Materials Project"}, "ground_state": {"method": "r²SCAN", "program": "our DFT code", "energy_above_hull_meV_per_atom": 0, "magnetic_order_without_4f_moments": "none"}, "notes_on_the_results": {"notes": ["The plasma frequency is 1.03 eV in the ab plane and 2.14 along c, with a root mean square of 1.50. On their own k-mesh, these sums have 0.36 states per eV and atom at the Fermi level.", "The resistivity times λ is 100 × 10⁻¹⁶ Ω m² in the ab plane and 22.7 along c, with a harmonic mean of 46.9.", "The remaining notes are on the crystal's structure and ground state.", "The ground state's Fermi level lies about 0.2 eV below a gap of about 1.1 eV, with 1 hole between them for every 15 atoms."]}, "run_times": {"this_property": ["Our DFT code, r²SCAN single point with band energies, 5 runs (15 atoms, 196 k-points): from 8 s (bands at 46 k-points) to 27 s (bands at 342 k-points) on 16 vCPUs (AMD EPYC), summing to 96 s.", "BoltzTraP2, band interpolation and Boltzmann transport, 3 runs (15 atoms, 4 bands): from 3 s (46 irreducible k-points) to 3 s (342 irreducible k-points) on 4 vCPUs (AMD EPYC), summing to 9 s.", "Together these used 26 vCPU-minutes."]}}